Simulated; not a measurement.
{"formula": "MgZnSe2", "space_group": "Pmc2_1", "property": "Seebeck coefficient against doping and temperature", "of": {"carriers": "electrons"}, "method": {"name": "Boltzmann equation at a constant relaxation time, on r²SCAN's bands with spin–orbit coupling and without rVV10", "program": "The DFT code and BoltzTraP2 26.3.1", "known_error": "In our only tests with gaps over 1 eV in r²SCAN, on three oxides and TiCoSb, whose gaps reach 2.2 eV, it fell short of all 14 measured coefficients, typically by a third."}, "notes": ["BoltzTraP2 interpolated the bands from 123 k-points that symmetry leaves distinct, and misses further points near the edges by about 1 meV.", "Each mass is that of one parabolic band with as many electrons and the same conductivity or Seebeck coefficient.", "The values without an axis are for grains of all orientations side by side.", "While one sign of carrier conducts, the coefficient depends on how the relaxation time changes with energy, and not on its length. The second set of values has scattering in proportion to the density of states, which in doped crystals missed measurements by more, nearly always falling short, and sometimes had the wrong sign.", "The highest power factor is sought among the dopings of 10¹⁷ to 10²¹ per cm³ that give the coefficient the carriers' own sign, and leave the Fermi level within 0.5 eV of the gap.", "Doping only moves the Fermi level in the static crystal's bands, which is crude at 10²¹ per cm³. Phonon drag and polarons are left out, and whether the crystal can be so doped or so heated isn't calculated.", "The remaining notes are on the crystal's structure and ground state.", "The gap in r²SCAN+rVV10 is typically 20 to 30% too narrow, by our tests."], "caution": "Some of these results are doubtful; see the notes after them.", "values": {"net_doping_per_cm3": [1e+18, 1e+19, 1e+20, 1e+21], "seebeck_coefficient_microvolt_per_K": {"300 K": [-276, -108, -28, null], "600 K": [-366, -180, -56, null], "900 K": [-421, -230, -83, null]}, "seebeck_coefficient_with_scattering_by_density_of_states_microvolt_per_K": {"300 K": [-227, -73, -11, null], "600 K": [-313, -133, -24, null], "900 K": [-364, -176, -38, null]}, "seebeck_coefficient_by_axis_microvolt_per_K": {"a": {"300 K": [-276, -109, -29, null], "600 K": [-367, -182, -58, null], "900 K": [-423, -232, -87, null]}, "b": {"300 K": [-276, -108, -28, null], "600 K": [-365, -179, -55, null], "900 K": [-420, -229, -82, null]}, "c": {"300 K": [-275, -108, -27, null], "600 K": [-365, -179, -54, null], "900 K": [-419, -228, -79, null]}}, "conductivity_over_relaxation_time_1e18_per_ohm_m_s": {"300 K": [0.15, 1.4, 12, null], "600 K": [0.14, 1.4, 11, null], "900 K": [0.13, 1.3, 11, null]}, "conductivity_over_relaxation_time_by_axis_1e18_per_ohm_m_s": {"a": {"300 K": [0.17, 1.6, 13, null], "600 K": [0.16, 1.6, 13, null], "900 K": [0.15, 1.5, 13, null]}, "b": {"300 K": [0.14, 1.3, 10, null], "600 K": [0.13, 1.3, 10, null], "900 K": [0.12, 1.2, 10, null]}, "c": {"300 K": [0.15, 1.4, 11, null], "600 K": [0.14, 1.3, 11, null], "900 K": [0.13, 1.3, 10, null]}}, "fermi_level_above_the_conduction_band_bottom_eV": {"300 K": [-0.01, 0.08, 0.37, null], "600 K": [-0.09, 0.06, 0.36, null], "900 K": [-0.18, 0.01, 0.35, null]}, "conductivity_mass_in_electron_masses": {"300 K": [0.19, 0.2, 0.24, null], "600 K": [0.2, 0.2, 0.25, null], "900 K": [0.21, 0.21, 0.25, null]}, "seebeck_mass_in_electron_masses": {"300 K": [0.18, 0.18, 0.2, null], "600 K": [0.18, 0.19, 0.2, null], "900 K": [0.19, 0.19, 0.21, null]}, "highest_power_factor_over_relaxation_time_1e10_W_per_m_K2_s": {"300 K": 1.7, "600 K": 4.7, "900 K": 8.5}, "doping_at_that_power_factor_per_cm3": {"300 K": 7e+18, "600 K": 2e+19, "900 K": 4e+19}, "seebeck_coefficient_at_that_power_factor_microvolt_per_K": {"300 K": -132, "600 K": -138, "900 K": -136}, "gap_of_these_bands_eV": 2.43}, "structure": {"cell": {"a": 4.081, "b": 7.11, "c": 6.685}, "sites": [["Mg", "2a", 0, 0.1706, 0], ["Zn", "2b", 0.5, 0.3363, 0.4994], ["Se", "2a", 0, 0.1738, 0.3841], ["Se", "2b", 0.5, 0.3436, 0.8662]], "relaxed_in": "r²SCAN+rVV10", "starting_structure": "a calculated one from the Alexandria database"}, "ground_state": {"method": "r²SCAN+rVV10", "program": "dft", "energy_above_hull_meV_per_atom": 27, "magnetic_order": "none"}, "notes_on_the_results": {"notes": ["The bands have a gap of 2.43 eV, against a gap of 2.55 eV without spin–orbit coupling.", "Within 0.3 eV of their bottom, the conduction bands have minima at Γ (one valley).", "A null Seebeck coefficient at one doping is where the Fermi level would lie over 0.5 eV beyond the gap, which wasn't calculated."]}, "run_times": {"this_property": ["r²SCAN single point, 2 runs (8 atoms): 7 s (54 k-points) and 10 s (192 k-points) on 4 vCPUs (AMD EPYC).", "r²SCAN single point with band energies, 2 runs (8 atoms, 54 k-points): 8 s (bands at 4 k-points) and 16 s (bands at 78 k-points) on 4 vCPUs (AMD EPYC).", "r²SCAN+SOC single point with band energies, 3 runs (8 atoms, 54 k-points): from 13 s (bands at 25 k-points) to 19 s (bands at 48 k-points) on 16 vCPUs (AMD EPYC), summing to 50 s.", "r²SCAN+SOC single point with band energies (8 atoms, 54 k-points, bands at 9 k-points): 21 s on 4 vCPUs (AMD EPYC).", "BoltzTraP2, band interpolation and Boltzmann transport (8 atoms, 16 bands, 123 irreducible k-points): 12 s on 4 vCPUs (Intel Xeon).", "BoltzTraP2, band interpolation and search for valleys (8 atoms, 16 bands, 123 irreducible k-points): 9 s on 4 vCPUs (Intel Xeon).", "Together these used 19 vCPU-minutes."]}}